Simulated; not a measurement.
{"film": "amorphous In–Ga–Zn oxide (In:Ga:Zn = 2:3:1)", "defect": "one H in an oxygen vacancy", "method": "Plane-wave PAW DFT in VASP 6.6.1, with the potentials In_d, Ga_d_GW, Zn, O and H, at 450 eV, in a periodic amorphous cell of about 72 metal atoms, made self-consistent at the one k-point (¼, ¼, ¼). Each run begins with a rough one in PBEsol, which in a charged cell gives a BRMIX warning, as it starts from neutral atoms. Every run is a single point at a structure that r²SCAN relaxed in our DFT code, in a cell that a learned potential had quenched. A defect's structure is a minimum from a search about one site. It needn't be the lowest there, nor its charge the stable one. The cell has one defect for about 100 O, and a uniform background cancels any charge. Its O are matched to the perfect film's by the least movement, which also names any vacant site, and a distance from the defect is from the nearest of that site and its H. r²SCAN and LAK are meta-GGAs, and HSE06 is a screened hybrid. A quadrupole coupling, as NMR sees it, is C_Q = eQV_zz/h, where V_zz is the largest principal value in size of the electric field gradient at the nucleus, with the atoms at rest and no spin. η is that tensor's asymmetry, from 0 to 1, and near 1 the sign of C_Q means little. Q is 2.85783 for ²H, −25.58 for ¹⁷O, 772 for ¹¹⁵In, 107 for ⁷¹Ga and 122 for ⁶⁷Zn, in mb (Pyykkö, Mol. Phys. 116, 1328, 2018), the last good to 8%. The cores are frozen, so their polarisation is left out. The atoms described are any H, any hydroxyl's O, the nearest metal to any H on metal and, where electrons are trapped, the nearby metal or pair of metals whose spheres gain most s electrons in r²SCAN. Beside an H, those must also match the metals that hold the electrons in our DFT code. If that leaves no O or no metal, the most changed one is added, which is that within 4 Å whose 1s level the defect moves most, up or down. In, Ga and Zn count as bonded to O within 2.65, 2.35 and 2.5 Å, and to H within 2.45, 2.2 and 2.25, and H to O within 1.3.", "film's_making": "The film is modelled by 8 cubic, periodic and stoichiometric cells of 174 atoms, with no surface and no hydrogen of their own. A learned potential cooled each from a melt, at 10 K/ps from 1,900 to 700 K, at no pressure. r²SCAN relaxed the cells to zero pressure, though a cube keeps a shear stress of about 1 GPa, and aged them: it put a vacancy (neutral, and +2) or a proton at each O, or a hydride beside each metal atom, relaxed, undid that and relaxed again, and kept any form that was over 0.04 eV lower with no O–O or metal–metal bond. A wider search can still find lower ones. A sputtered or ALD film isn't made so, and its structure may differ.", "known_errors": "Against PySCF's r²SCAN with all electrons in 11 small molecules, the gradients at In, Ga and Zn were on average 10 to 12% too small with the usual potentials, and 2 to 4% with semicore ones, which free the next s and p shells. With either they were about 4% too small at O, and 3% too large at H. In four cells of amorphous InGaZnO₄, semicore potentials raised In's by 10%, Ga's by 9% and Zn's by 4%. No value here is corrected for that. In five defects' cells with the usual potentials, a cutoff of 600 eV or four k-points moved an element's in r²SCAN by under 1% on average. No larger cell was tried, and no second code has repeated a film.", "lab_check": "Against seven measured couplings of Zn, Ga and O in crystalline oxides and hydroxides, r²SCAN's median miss was 20%, which misses our bar of 15%, LAK's 20% and HSE06's 18%. r²SCAN's were 20 to 26% too small at three Ga, 43% at the one Zn, and up to 17% too large at three O. With semicore potentials, which we tried afterwards, its median miss was 18%. We found none at In or H, or in a film.", "series": "Quadrupole couplings: single H atoms in oxygen vacancies in amorphous In–Ga–Zn oxide (In:Ga:Zn = 2:3:1)", "cell": {"name": "cell 1, site 167, from a later search", "atoms_with_no_defect": "In24 Ga36 Zn12 O102", "side_Å": 13.03, "film's_density_g/cm³": 5.81}, "charge": "−1", "hydrogen_is": "H on metal", "metals_about_the_vacant_site_in_the_perfect_film": "InGa2Zn", "atoms_within_4_Å_of_the_defect_or_described_below,_by_their_numbers_in_this_cell,_xyz_in_Å": "the vacant site: -0.57 -0.41 -1.02; H 173: 0.00 0.00 0.00; Zn 70: 0.13 -1.75 -0.58; Ga 49: 1.28 0.72 0.97; Ga 46: -1.33 1.38 -0.21; Ga 56: -2.10 -1.56 -1.59; O 100: -0.31 1.76 -1.81; O 171: -0.16 2.09 1.08; O 73: 1.34 -1.05 1.72; In 3: 1.31 0.55 -2.45; O 139: 1.68 -1.45 -1.74; O 159: -2.64 0.13 0.46; O 161: 2.34 1.01 -0.60; Zn 68: -0.39 -1.89 2.42; O 114: -1.54 -2.30 -3.33; O 83: -0.23 -3.19 0.78; O 129: -3.78 -0.63 -1.82; O 120: -2.85 2.21 -0.88; O 109: 2.12 1.64 2.31; O 72: -1.43 -0.34 3.30; O 112: 0.66 -0.14 -4.42; O 145: -2.93 -3.23 -1.21; Ga 34: -0.16 -1.74 -4.44; Ga 55: -4.09 0.85 -0.67; Zn 69: -2.24 -3.65 0.55", "about_this_form": ["A wider search in r²SCAN has since found a lower form at this site and charge.", "In r²SCAN this form's highest filled level lies over the conduction edge or within 0.3 eV of it, so in a larger cell the band may take its electrons.", "Its H is bonded as at charge +1, and metals nearby trap the two further electrons. Except in Ga-rich films with no In, such forms nearly always lie over their site's form at +1 in HSE06, even with the Fermi level at the conduction edge."], "nuclei": [{"nucleus": "²H of atom 173", "is": "an H on metal", "neighbours_(and_how_many_O_each_metal_has)": "Ga at 1.76 Å (4 O), Zn at 1.84 Å (2 O), Ga at 1.92 Å (4 O); nearest O at 2.36 and 2.42 Å", "C_Q_MHz": {"r²SCAN": -0.04, "LAK": -0.041, "HSE06": -0.042}, "η": {"r²SCAN": 0.29, "LAK": 0.3, "HSE06": 0.29}}, {"nucleus": "¹⁷O of atom 73", "is": "the most changed O within 4 Å", "neighbours_(and_how_many_O_each_metal_has)": "Ga at 1.87 Å (5 O), Ga at 1.92 Å (4 O), Zn at 2.05 Å (5 O)", "from_the_defect_Å": 2.42, "in_the_perfect_film": "Ga at 1.87 Å (4 O), Ga at 1.94 Å (5 O), Zn at 2.07 Å (4 O), Zn at 2.28 Å (5 O)", "moved_from_there_Å": 0.31, "in_the_perfect_film_in_r²SCAN": {"C_Q_MHz": 3.67, "η": 0.72}, "C_Q_MHz": {"r²SCAN": 5.7, "LAK": 5.48, "HSE06": 5.85}, "η": {"r²SCAN": 0.17, "LAK": 0.16, "HSE06": 0.19}}, {"nucleus": "⁷¹Ga of atom 49", "is": "the nearest metal to an H on metal", "neighbours": "O at 1.83, 1.91, 1.92 and 1.99 Å; H at 1.76 Å; nearest metal Ga at 2.93 Å", "from_the_defect_Å": 1.76, "in_the_perfect_film": "O at 1.80, 1.85, 1.87 and 1.89 Å; nearest metal Ga at 3.02 Å", "moved_from_there_Å": 0.19, "in_the_perfect_film_in_r²SCAN": {"C_Q_MHz": 14.6, "η": 0.61}, "C_Q_MHz": {"r²SCAN": -17.0, "LAK": -17.4, "HSE06": -17.6}, "η": {"r²SCAN": 0.74, "LAK": 0.72, "HSE06": 0.74}}, {"nucleus": "⁷¹Ga of atom 56", "is": "a metal with a share of the trapped electrons", "neighbours": "O at 1.91, 1.93 and 1.98 Å; nearest metal Zn at 2.46 Å", "from_the_defect_Å": 1.99, "in_the_perfect_film": "O at 1.88, 1.89, 1.94, 1.95 and 2.08 Å; nearest metal Ga at 2.94 Å", "moved_from_there_Å": 0.34, "s_electrons_gained_in_r²SCAN": 0.2, "in_the_perfect_film_in_r²SCAN": {"C_Q_MHz": 16.2, "η": 0.45}, "C_Q_MHz": {"r²SCAN": -26.7, "LAK": -28.4, "HSE06": -28.3}, "η": {"r²SCAN": 0.39, "LAK": 0.36, "HSE06": 0.38}}, {"nucleus": "⁶⁷Zn of atom 70", "is": "a metal with a share of the trapped electrons", "neighbours": "O at 1.96 and 2.02 Å; H at 1.84 Å; nearest metal Ga at 2.46 Å", "from_the_defect_Å": 1.58, "in_the_perfect_film": "O at 1.91, 1.96, 2.03 and 2.07 Å; nearest metal Ga at 2.98 Å", "moved_from_there_Å": 0.6, "s_electrons_gained_in_r²SCAN": 0.07, "in_the_perfect_film_in_r²SCAN": {"C_Q_MHz": -26.3, "η": 0.21}, "C_Q_MHz": {"r²SCAN": 20.6, "LAK": 21.3, "HSE06": 21.6}, "η": {"r²SCAN": 0.71, "LAK": 0.68, "HSE06": 0.68}}], "other_atoms_within_4_Å": {"columns": "the atom (and its neighbours), its distance from the defect in Å, C_Q in MHz in the perfect film in r²SCAN, the same here in r²SCAN, LAK and HSE06, and η here in r²SCAN", "rows": ["Ga 46 (4 O and 1 H, was 5 O) 1.92 -17.0 23.1 23.1 23.7 0.70", "O 100 (InGa2) 2.32 5.00 6.31 5.88 6.52 0.26", "O 171 (Ga3) 2.36 5.88 4.56 4.27 4.70 0.89", "In 3 (5 O, was 6 O) 2.54 106 120 118 126 0.69", "O 139 (InGaZn) 2.58 5.03 5.68 5.35 5.84 0.69", "O 159 (InGa2, was InGa3) 2.60 -2.59 -4.86 -4.58 -5.10 0.85", "O 161 (InGa2) 2.61 5.74 5.34 4.92 5.58 0.82", "Zn 68 (5 O) 3.09 17.8 22.4 23.0 22.4 0.36", "O 114 (Ga3Zn, was Ga2Zn) 3.14 4.23 -2.54 -2.43 -2.71 0.86", "O 83 (GaZn3) 3.30 -2.12 -2.83 -2.66 -2.98 0.19", "O 129 (Ga3) 3.32 5.14 5.29 4.93 5.50 0.47", "O 120 (Ga2Zn) 3.47 4.69 4.81 4.34 5.06 0.53", "O 109 (In2Ga) 3.54 4.12 4.99 4.66 5.24 0.29", "O 72 (InGa2Zn, was InGaZn) 3.61 -4.77 -3.86 -3.63 -3.97 0.45", "O 112 (InGaZn) 3.62 3.81 4.01 3.69 4.21 0.21", "O 145 (InGaZn2) 3.69 4.28 -3.89 -3.71 -3.99 0.71", "Ga 34 (4 O) 3.69 16.2 -17.1 -17.2 -18.1 0.84", "Ga 55 (5 O) 3.76 -21.2 -23.0 -23.2 -24.0 0.72", "Zn 69 (4 O) 3.97 25.6 25.5 26.0 26.0 0.38"]}, "run_times": ["r²SCAN ground state, with core levels and field gradients, in VASP, 2 runs (174 atoms): 530 to 652 s each on 16 vCPUs (AMD EPYC).", "LAK ground state, with core levels and field gradients, in VASP (174 atoms): 641 s on 16 vCPUs (Intel Xeon).", "HSE06 ground state, with core levels and field gradients, in VASP (174 atoms): 2,742 s on 16 vCPUs (AMD EPYC)."]}